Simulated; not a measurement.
{"formula": "Ti2Sn3O10", "space_group": "Cmm2", "property": "Seebeck coefficient against doping and temperature", "of": {"carriers": "holes"}, "method": {"name": "Boltzmann equation at a constant relaxation time, on HSE06's bands with spin–orbit coupling, as our own script fitted them to its levels and r²SCAN's", "program": "The DFT code and BoltzTraP2 26.3.1", "known_error": "In our only tests with gaps over 1 eV in r²SCAN, on three oxides and TiCoSb, whose gaps reach 2.2 eV, it fell short of all 14 measured coefficients, typically by a third. Our checks add no k-points between the lines that a note describes, so a value can occasionally be off by several times what they show, above all where many bands cross near an edge, as in a supercell."}, "notes": ["Each mass is that of one parabolic band with as many holes and the same conductivity or Seebeck coefficient.", "The values without an axis are for grains of all orientations side by side.", "While one sign of carrier conducts, the coefficient depends on how the relaxation time changes with energy, and not on its length. The second set of values has scattering in proportion to the density of states, which in doped crystals missed measurements by more, nearly always falling short, and sometimes had the wrong sign.", "The highest power factor is sought among the dopings of 10¹⁷ to 10²¹ per cm³ that give the coefficient the carriers' own sign, and leave the Fermi level within 0.5 eV of the gap.", "Doping only moves the Fermi level in the static crystal's bands, which is crude at 10²¹ per cm³. Phonon drag and polarons are left out, and whether the crystal can be so doped or so heated isn't calculated.", "The remaining notes are on the crystal's structure and ground state.", "The gap in r²SCAN is typically 20 to 30% too narrow, by our tests."], "values": {"net_doping_per_cm3": [1e+18, 1e+19, 1e+20, 1e+21], "seebeck_coefficient_microvolt_per_K": {"300 K": [568, 370, 178, 48], "600 K": [643, 445, 249, 90], "900 K": [694, 496, 300, 128]}, "seebeck_coefficient_with_scattering_by_density_of_states_microvolt_per_K": {"300 K": [543, 346, 162, 7], "600 K": [613, 415, 219, 37], "900 K": [650, 452, 254, 67]}, "seebeck_coefficient_by_axis_microvolt_per_K": {"a": {"300 K": [575, 378, 183, 42], "600 K": [644, 446, 250, 86], "900 K": [692, 494, 298, 124]}, "b": {"300 K": [573, 375, 181, 43], "600 K": [643, 445, 249, 88], "900 K": [693, 495, 299, 127]}, "c": {"300 K": [476, 277, 74, 148], "600 K": [622, 426, 256, 142], "900 K": [734, 537, 350, 172]}}, "conductivity_over_relaxation_time_1e18_per_ohm_m_s": {"300 K": [0.012, 0.12, 1.1, 9.5], "600 K": [0.011, 0.11, 1.0, 9.1], "900 K": [0.0098, 0.097, 0.96, 8.4]}, "conductivity_over_relaxation_time_by_axis_1e18_per_ohm_m_s": {"a": {"300 K": [0.017, 0.17, 1.7, 14], "600 K": [0.016, 0.16, 1.6, 13], "900 K": [0.015, 0.15, 1.4, 12]}, "b": {"300 K": [0.016, 0.16, 1.6, 13], "600 K": [0.015, 0.15, 1.5, 12], "900 K": [0.014, 0.14, 1.3, 12]}, "c": {"300 K": [0.0023, 0.022, 0.14, 1.6], "600 K": [0.0012, 0.012, 0.1, 1.5], "900 K": [0.0012, 0.012, 0.11, 1.4]}}, "fermi_level_below_the_valence_band_top_eV": {"300 K": [-0.11, -0.05, 0.02, 0.2], "600 K": [-0.27, -0.15, -0.02, 0.19], "900 K": [-0.45, -0.27, -0.09, 0.16]}, "conductivity_mass_in_electron_masses": {"300 K": [2.4, 2.4, 2.5, 3.0], "600 K": [2.6, 2.6, 2.7, 3.1], "900 K": [2.9, 2.9, 2.9, 3.4]}, "seebeck_mass_in_electron_masses": {"300 K": [1.8, 1.8, 1.7, 1.6], "600 K": [1.6, 1.6, 1.6, 1.6], "900 K": [1.6, 1.6, 1.6, 1.6]}, "highest_power_factor_over_relaxation_time_1e10_W_per_m_K2_s": {"300 K": 3.6, "600 K": 8.0, "900 K": 14}, "doping_at_that_power_factor_per_cm3": {"300 K": 1e+20, "600 K": 3e+20, "900 K": 8e+20}, "seebeck_coefficient_at_that_power_factor_microvolt_per_K": {"300 K": 166, "600 K": 153, "900 K": 144}, "gap_of_these_bands_eV": 3.59}, "structure": {"cell": {"a": 6.634, "b": 6.643, "c": 15.552}, "sites": [["Ti", "2a", 0, 0, 0], ["Ti", "2a", 0, 0, 0.1942], ["Ti", "2a", 0, 0, 0.5923], ["Ti", "2b", 0, 0.5, 0.4989], ["Sn", "2a", 0, 0, 0.3975], ["Sn", "2a", 0, 0, 0.7962], ["Sn", "2b", 0, 0.5, 0.0977], ["Sn", "2b", 0, 0.5, 0.2973], ["Sn", "2b", 0, 0.5, 0.692], ["Sn", "2b", 0, 0.5, 0.8984], ["O", "4d", 0.297, 0, 0.1965], ["O", "4d", 0.2971, 0, 0.9987], ["O", "4d", 0.3008, 0, 0.5899], ["O", "4d", 0.3058, 0, 0.7954], ["O", "4d", 0.3085, 0, 0.4012], ["O", "4e", 0, 0.1869, 0.0973], ["O", "4e", 0, 0.1912, 0.2928], ["O", "4e", 0, 0.191, 0.6906], ["O", "4e", 0, 0.1909, 0.9018], ["O", "4e", 0, 0.1989, 0.5008]], "relaxed_in": "r²SCAN", "starting_structure": "a calculated one from the Materials Project"}, "ground_state": {"method": "r²SCAN", "program": "dft", "energy_above_hull_meV_per_atom": 32, "magnetic_order": "none"}, "notes_on_the_results": {"notes": ["The bands are r²SCAN's, corrected by a fit to HSE06's own levels at 37 k-points. Near the edges the fit misses a point that is left out of it by about 5 meV, on average.", "The bands have a gap of 3.59 eV, against a gap of 2.34 eV in r²SCAN with spin–orbit coupling.", "The sums count the calculated bands' states within 1.2 eV of the band edges, with BoltzTraP2's limit on the Fermi function's argument (fd._FD_XMAX) set to 60. For the second set, our script finds the mean squared velocity at each energy in bins of 0.005 meV, on up to eight randomly shifted k-meshes.", "BoltzTraP2 interpolated the bands from 261 k-points that symmetry leaves distinct, and misses further points near the edges by about 1 meV. The crystal's lattice planes lie up to 15.6 Å apart, so each k-point near a band edge was put on a line of 16 across the zone, at right angles to those planes. As a check, the sums were repeated with lines of half as many, and with a Fourier series that is smoother from one line to the next, each time with other random shifts. That changes the given tables of Seebeck coefficients and conductivities by 3% or less, with a coefficient's size taken as at least 86 μV/K and at most 500."]}, "run_times": {"this_property": ["r²SCAN+SOC single point with band energies, 4 runs (30 atoms, 32 k-points): from 30 s (bands at 4 k-points) to 59 s (bands at 40 k-points) on 16 vCPUs (AMD EPYC), summing to 3.1 min.", "Gaussian-process model of a hybrid's correction to the bands, 3 runs: 1 to 2 s each on 4 vCPUs (AMD EPYC), summing to 5 s.", "HSE06+SOC single point with band energies, 5 runs (30 atoms, 16 k-points, bands at 6 k-points, light settings): 2.1 to 3.4 min each on 32 vCPUs (AMD EPYC), summing to 14 min.", "r²SCAN+SOC single point with band energies, 4 runs (30 atoms, 32 k-points): from 1.8 min (bands at 53 k-points) to 5.6 min (bands at 52 k-points) on 16 vCPUs (Intel Xeon), summing to 12 min.", "BoltzTraP2, band interpolation and Boltzmann transport, 3 runs (30 atoms, 44 bands): from 30 s (145 irreducible k-points) to 63 s (261 irreducible k-points) on 4 vCPUs (AMD EPYC), summing to 2.3 min.", "Together these used 11 vCPU-hours."]}}